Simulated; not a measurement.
{"formula": "Rb2As2P", "space_group": "Fmmm", "property": "Bader charges", "method": {"name": "r²SCAN+rVV10, with Bader's analysis of the density", "program": "our DFT code", "known_error": "In our tests on over 100 crystals, our DFT code's and VASP's mean charges of an element differed by 0.01 e in the median, and by about 0.3 e at most, in perchlorates, where our DFT code's match a calculation with all the electrons."}, "notes": ["A Bader charge is not an oxidation state: in a salt it's usually smaller, and in an alloy it also counts how the atoms share the space.", "Our own script averages the atoms' charges, and gives any maximum of the density on a bond between two like atoms of a non-metal or metalloid to those atoms."], "caution": "The crystal's structure or ground state is in some doubt; see the notes after the results.", "structure": {"cell": {"a": 8.911, "b": 9.972, "c": 15.076}, "sites": [["Rb", "8f", 0.25, 0.25, 0.25], ["Rb", "8h", 0, 0.2339, 0], ["As", "16n", 0.2222, 0, 0.4206], ["P", "8i", 0, 0, 0.346]], "relaxed_in": "r²SCAN+rVV10", "starting_structure": "a calculated one from the Open Quantum Materials Database"}, "values": {"mean_charges_e": {"Rb": 0.77, "As": -0.45, "P": -0.64}, "mean_basin_volumes_Å3": {"Rb": 29.9, "As": 35.5, "P": 35.5}}, "ground_state": {"method": "r²SCAN+rVV10", "program": "our DFT code", "energy_above_hull_meV_per_atom": 19, "magnetic_order": "none"}, "notes_on_the_results": {"notes": ["The remaining notes are on the crystal's structure and ground state.", "At its size, the gap in r²SCAN+rVV10 is typically 20 to 40% too narrow, by our tests, and can be under half the real one."]}, "run_times": {"this_property": ["Our DFT code, r²SCAN+rVV10 single point with Bader charges (10 atoms, 128 k-points): 43 s on 4 vCPUs (Intel Xeon)."]}}